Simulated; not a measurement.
{"formula": "CaMoO4", "space_group": "I4_1/a", "property": "relaxed structure and ground state", "method": {"name": "BLYP", "program": "dft", "in_general": "The crystal is relaxed with density functional theory in a plane-wave PAW code, using BLYP, a GGA functional, with spin. DFT starts from a learned potential's guess (PET-MAD or PET-OMat) where that lies near the starting structure, and from the starting structure too where the guess goes far. A few collinear magnetic orders are tried wherever a moment survives, and the relaxation keeps the starting symmetry unless such an order lowers it. All this is at 0 K, for perfectly ordered crystals, without zero-point energy, spin–orbit coupling, a Hubbard U or long-range dispersion forces."}, "values": {"volume_Å3_per_atom": 13.93, "density_g_per_cm3": 3.97, "formation_energy_eV_per_atom": -2.718, "band_gap_eV": 3.33, "least_direct_gap_eV": 3.33, "magnetic_order": "none"}, "structure": {"origin_choice": 2, "cell": {"a": 5.34, "c": 11.723}, "sites": [["Ca", "4a", 0, 0.25, 0.125], ["Mo", "4b", 0, 0.25, 0.625], ["O", "16f", 0.1434, 0.0061, 0.7081]], "relaxed_in": "BLYP", "starting_structure": "a measured one from the Crystallography Open Database", "before_relaxation": {"space_group": "I4_1/a", "origin_choice": 2, "cell": {"a": 5.224, "c": 11.428}, "sites": [["Ca", "4a", 0, 0.25, 0.125], ["Mo", "4b", 0, 0.25, 0.625], ["O", "16f", 0.1481, 0.0066, 0.7094]]}}, "measured": ["Measured at 298 K: a = 5.224 Å and c = 11.428 Å (Murai et al., Journal of Mineralogical and Petrological Sciences, 2023; COD 1570754). The relaxed volume is 7.2% larger. In the measured cell, the relaxed fractional coordinates put every atom within 0.03 Å of its measured place."], "notes_on_the_results": {"notes": ["Relaxed CaMoO₄: space group I4_1/a, 12 atoms in the primitive cell, 13.93 Å³ per atom, 3.97 g/cm³", "Neighbours: Ca has 8 O (4 at 2.51 and 4 at 2.54 Å) [CaO₈ triangular dodecahedron]. Mo has 4 O at 1.80 Å [MoO₄ tetrahedron, angles 107 to 114°]. O has 1 Mo at 1.80 Å and 2 Ca at 2.51 and 2.54 Å. The shortest Ca–Mo distance is 3.78 Å, Ca–Ca 3.96 Å and Mo–Mo 3.96 Å.", "Formation energy: −2.718 eV per atom, from fcc Ca (space group Fm-3m), bcc Mo (space group Im-3m) and O₂ molecules.", "Magnetism: no moments survive from a start with parallel spins.", "Band gap (BLYP): 3.33 eV, direct, at Γ."]}, "run_times": {"this_calculation": ["BLYP single point, 2 runs (12 atoms): 6 s (245 k-points) and 7 s (75 k-points, spin-polarised) on 4 vCPUs (Intel Xeon).", "BLYP relaxation (12 atoms, 75 k-points, 9 steps): 19 s on 4 vCPUs (Intel Xeon).", "BLYP single point with band energies, 2 runs (12 atoms, 75 k-points): 2 s (bands at 3 k-points) and 9 s (bands at 80 k-points) on 4 vCPUs (Intel Xeon).", "Together these used 2.9 vCPU-minutes."]}}